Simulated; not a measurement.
{"formula": "Ta2NbRh", "space_group": "Fm-3m", "property": "relaxed structure and formation energy", "method": {"name": "r²SCAN", "program": "dft", "known_error": "On alloys and other crystals with few anions or none in our tests, it missed measured formation enthalpies by 0.05 eV per atom and volumes by 1.5% on average. Its competing phases and elements may have used any of our builds. Put on one zero, their energies agreed within 0.13 meV per atom in nine of ten, but about one magnetic run in fifty ended in another state."}, "notes": ["A learned potential took the relaxation's first steps, and DFT finished it. No distortion of lower symmetry was looked for, except any that an order of spins or orbitals brings, so the crystal may be unstable against one.", "The values with spin–orbit coupling rest on a further run, with no atom moved. All the others leave it out.", "The hull is built from a list of measured and predicted phases of these elements, in the same method. Most of those were relaxed by a learned potential and then loosely by DFT, which in a few left the potential's cell as it was.", "In our tests the cohesive energies of 22 transition metals missed by 0.4 eV per atom on average, and a compound carries its elements' errors in proportion.", "The states at the Fermi level are averaged over about 0.1 eV.", "The formation energy is relative to bcc Ta, bcc Nb and fcc Rh.", "The relaxed crystal is itself among the listed phases, one from the Materials Project."], "structure": {"cell": {"a": 6.432}, "sites": [["Ta", "8c", 0.25, 0.25, 0.25], ["Nb", "4a", 0, 0, 0], ["Rh", "4b", 0.5, 0.5, 0.5]], "relaxed_in": "r²SCAN", "before_relaxation": {"source": "a calculated one from the Open Quantum Materials Database", "space_group": "Fm-3m", "cell": {"a": 6.464}, "sites": [["Ta", "8c", 0.25, 0.25, 0.25], ["Nb", "4a", 0, 0, 0], ["Rh", "4b", 0.5, 0.5, 0.5]]}}, "values": {"formation_energy_eV_per_atom": -0.294, "energy_above_hull_meV_per_atom": 56, "cohesive_energy_eV_per_atom": 7.24, "band_gap_eV": 0.0, "states_at_fermi_level_per_eV_per_atom": 0.49, "unenhanced_sommerfeld_coefficient_mJ_per_K2_per_mol_of_atoms": 1.15, "density_g_per_cm3": 13.92, "volume_Å3_per_atom": 16.63, "magnetic_order": "none", "formation_energy_with_spin_orbit_eV_per_atom": -0.3, "band_gap_with_spin_orbit_eV": 0.0, "states_at_fermi_level_with_spin_orbit_per_eV_per_atom": 0.48, "dimensions_of_bonding": 3, "is_polar": false, "nearest_neighbours_Å": {"Ta–Nb": 2.78, "Ta–Rh": 2.78}, "neighbours": {"Ta": "4 Nb at 2.78 Å, 4 Rh at 2.78 Å and 6 Ta at 3.22 Å", "Nb": "8 Ta at 2.78 Å and 6 Rh at 3.22 Å", "Rh": "8 Ta at 2.78 Å and 6 Nb at 3.22 Å"}, "lowest_mixture_of_other_formulas": [{"formula": "Ta3Nb3Rh2", "space_group": "Pmm2", "share_of_atoms": 0.5, "formation_energy_eV_per_atom": -0.342, "structure_is_from": "OQMD"}, {"formula": "Ta5NbRh2", "space_group": "P-4m2", "share_of_atoms": 0.5, "formation_energy_eV_per_atom": -0.357, "structure_is_from": "OQMD"}], "energy_above_that_mixture_meV_per_atom": 56}, "notes_on_the_results": {"notes": ["Another structure of this formula, one from OQMD in space group Ama2, lies 56 meV per atom below the crystal. That structure has a formation energy of −0.349 eV per atom and 17.0 Å³ per atom, and is listed with 8 atoms in its primitive cell. On its own mesh of k-points, that structure's gap is zero in r²SCAN.", "No lower state came from starting with parallel or opposed spins."]}, "run_times": {"relaxation_and_ground_state": ["The learned potential PET-MAD, first guess at the structure, which DFT may not use (4 atoms): 13 s on 4 vCPUs (AMD EPYC).", "r²SCAN single point, 7 runs: from 6 s (4 atoms, 8×8×8 k-mesh, light settings) to 20 s (8 atoms, 256 k-points, spin-polarised, light settings) on 4 vCPUs (Intel Xeon), summing to 82 s.", "r²SCAN relaxation, 2 runs (4 atoms, 4 steps): 8 s (8×8×8 k-mesh) and 20 s (15×15×15 k-mesh) on 4 vCPUs (Intel Xeon).", "r²SCAN single point with band energies (4 atoms, 9×9×9 k-mesh, bands at 132 k-points): 11 s on 4 vCPUs (Intel Xeon).", "r²SCAN single point with density of states (4 atoms, 13×13×13 k-mesh): 14 s on 4 vCPUs (Intel Xeon).", "r²SCAN+SOC single point with density of states (4 atoms, 13×13×13 k-mesh): 5 s on 16 vCPUs (AMD EPYC).", "Together these used 11 vCPU-minutes."]}}